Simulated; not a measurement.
{"formula": "Zr6MoPd", "space_group": "I4/mmm", "property": "plasma frequency and Fermi velocity", "method": {"name": "r²SCAN", "program": "The DFT code and BoltzTraP2 26.3.1", "known_error": "In our tests on 28 metals, its plasma frequencies missed the measured ones by 13% in the median and were mostly too high, most of all in the magnets Fe and FeSn, at 1.7 and 2.6 times the measured."}, "notes": ["BoltzTraP2 interpolated the bands from 739 irreducible k-points. The sums over the Fermi surface are at 300 K, without spin–orbit coupling. The plasma frequency is Drude's, unscreened. All electrons are taken to have one mean free path λ, which isn't calculated. Correlations that make electrons heavier are left out."], "structure": {"cell": {"a": 4.707, "c": 15.003}, "sites": [["Zr", "4e", 0, 0, 0.2429], ["Zr", "8g", 0, 0.5, 0.1101], ["Mo", "2a", 0, 0, 0], ["Pd", "2b", 0, 0, 0.5]], "relaxed_in": "r²SCAN", "starting_structure": "a calculated one from the Alexandria database"}, "values": {"plasma_frequency_eV": 3.66, "rms_fermi_velocity_1e5_m_per_s": 2.96, "resistivity_times_mean_free_path_1e-16_ohm_m2": 12.6, "lowest_plasma_frequency_eV": 2.93, "highest_plasma_frequency_eV": 3.97, "resistivity_times_mean_free_path_along_best_axis_1e-16_ohm_m2": 11.2, "resistivity_times_mean_free_path_along_worst_axis_1e-16_ohm_m2": 16.7}, "ground_state": {"method": "r²SCAN", "program": "dft", "energy_above_hull_meV_per_atom": 67, "magnetic_order": "none"}, "notes_on_the_results": {"notes": ["The plasma frequency is 3.97 eV in the ab plane and 2.93 along c, with a root mean square of 3.66. On their own k-mesh, these sums have 1.21 states per eV and atom at the Fermi level.", "The resistivity times λ is 11.2 × 10⁻¹⁶ Ω m² in the ab plane and 16.7 along c, with a harmonic mean of 12.6."]}, "run_times": {"this_property": ["r²SCAN single point with band energies, 2 runs (8 atoms, 288 k-points): 7 s (bands at 60 k-points) and 9 s (bands at 117 k-points) on 4 vCPUs (AMD EPYC).", "r²SCAN single point with band energies, 5 runs (8 atoms, 288 k-points): from 8 s (bands at 320 k-points) to 15 s (bands at 739 k-points) on 16 vCPUs (AMD EPYC), summing to 55 s.", "BoltzTraP2, band interpolation and Boltzmann transport, 4 runs (8 atoms, 10 bands): from 4 s (60 irreducible k-points) to 7 s (739 irreducible k-points) on 4 vCPUs (AMD EPYC), summing to 21 s.", "Together these used 17 vCPU-minutes."]}}